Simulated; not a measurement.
{"formula": "Mg2Ir5AlP2", "space_group": "P4/mbm", "property": "Bader charges", "method": {"name": "r²SCAN, with Bader's analysis of the density", "program": "our DFT code", "known_error": "In our tests on over 100 crystals, our DFT code's and VASP's mean charges of an element differed by 0.01 e in the median, and by about 0.3 e at most, in perchlorates, where our DFT code's match a calculation with all the electrons."}, "notes": ["Sites are numbered by element in the order of the structure's list, and are given only where an element's atoms differ by 0.05 e or more.", "A Bader charge is not an oxidation state: in a salt it's usually smaller, and in an alloy it also counts how the atoms share the space.", "Our own script averages the atoms' charges, and gives any maximum of the density on a bond between two like atoms of a non-metal or metalloid to those atoms.", "Electrons between the atoms, as in an electride, count as an atom's unless the density has a maximum there.", "The values leave out spin–orbit coupling."], "values": {"mean_charges_e": {"Mg": 1.69, "Ir": -1.05, "Al": 2.04, "P": -0.07}, "charges_of_unlike_sites_e": {"Ir1": -0.75, "Ir2": -1.13}, "mean_basin_volumes_Å3": {"Mg": 5.3, "Ir": 21.0, "Al": 5.6, "P": 12.0}}, "structure": {"cell": {"a": 9.292, "c": 3.367}, "sites": [["Mg", "4g", 0.1724, 0.6724, 0], ["Ir", "2c", 0, 0.5, 0.5], ["Ir", "8j", 0.0726, 0.2081, 0.5], ["Al", "2a", 0, 0, 0], ["P", "4g", 0.3706, 0.8706, 0]], "relaxed_in": "r²SCAN", "starting_structure": "a calculated one from the Alexandria database"}, "ground_state": {"method": "r²SCAN", "program": "our DFT code", "energy_above_hull_meV_per_atom": 95, "magnetic_order": "none"}, "run_times": {"this_property": ["Our DFT code, r²SCAN single point with Bader charges (20 atoms, 324 k-points): 33 s on 16 vCPUs (Intel Xeon)."]}}